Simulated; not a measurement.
{"formula": "C18H10S2", "space_group": "P2_1/c", "property": "Bader charges", "method": {"name": "r²SCAN+rVV10, with Bader's analysis of the density", "program": "our DFT code", "known_error": "In our tests on over 100 crystals, our DFT code's and VASP's mean charges of an element differed by 0.01 e in the median, and by about 0.3 e at most, in perchlorates, where our DFT code's match a calculation with all the electrons."}, "notes": ["Sites are numbered by element in the order of the structure's list, and are given only where an element's atoms differ by 0.05 e or more.", "A Bader charge is not an oxidation state: in a salt it's usually smaller, and in an alloy it also counts how the atoms share the space.", "Our own script averages the atoms' charges, and gives any maximum of the density on a bond between two like atoms of a non-metal or metalloid to those atoms.", "The remaining notes are on the crystal's structure and ground state.", "In a crystal of molecules, the gap in r²SCAN+rVV10 was typically 35 to 45% narrower than by G₀W₀ in our tests."], "structure": {"cell": {"a": 10.686, "b": 3.864, "c": 15.07, "beta": 104.31}, "sites": [["C", "4e", 0.0481, 0.1557, 0.0873], ["C", "4e", 0.0783, 0.5322, 0.4386], ["C", "4e", 0.1246, 0.1223, 0.0259], ["C", "4e", 0.1677, 0.6743, 0.3], ["C", "4e", 0.1756, 0.5395, 0.3872], ["C", "4e", 0.274, 0.6564, 0.2629], ["C", "4e", 0.2927, 0.1106, 0.9362], ["C", "4e", 0.3888, 0.5036, 0.3121], ["C", "4e", 0.3993, 0.1309, 0.899], ["H", "4e", 0.0851, 0.2232, 0.6535], ["H", "4e", 0.0789, 0.705, 0.7618], ["H", "4e", 0.2686, 0.7359, 0.6955], ["H", "4e", 0.4715, 0.0086, 0.7826], ["H", "4e", 0.4887, 0.2491, 0.9366], ["S", "4e", 0.2851, 0.2437, 0.5443]], "relaxed_in": "r²SCAN+rVV10", "starting_structure": "a measured one from the Crystallography Open Database"}, "values": {"mean_charges_e": {"C": -0.05, "H": 0.06, "S": 0.19}, "charges_of_unlike_sites_e": {"C1": 0.01, "C2": 0.02, "C3": -0.2, "C4": -0.04, "C5": 0.01, "C6": -0.03, "C7": -0.21, "C8": -0.03, "C9": 0.0}, "mean_basin_volumes_Å3": {"C": 10.4, "H": 6.4, "S": 24.9}}, "ground_state": {"method": "r²SCAN+rVV10", "program": "our DFT code", "energy_above_hull_meV_per_atom": 143, "magnetic_order": "none"}, "run_times": {"this_property": ["Our DFT code, r²SCAN+rVV10 single point with Bader charges (60 atoms, 72 k-points): 24 s on 16 vCPUs (Intel Xeon)."]}}